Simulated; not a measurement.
{"formula": "Rb3CuO3", "space_group": "P-1", "property": "spin–orbit splittings at the band edges", "method": {"name": "r²SCAN with spin–orbit coupling", "program": "dft", "known_error": "In our tests on 11 semiconductors with no atom heavier than tellurium, r²SCAN's split-off energies were typically 5% under the measured ones (in Carrier and Wei, arXiv:cond-mat/0403409), while its gaps are usually too narrow, and its spin splittings have had only one test against measurement (Sakano et al., arXiv:1205.3005)."}, "notes": ["The bands, and so the gap, were made self-consistent with spin–orbit coupling, with no atom moved.", "The crystal has an inversion, which with time reversal keeps every level twofold, so no band's spins are split.", "The remaining notes are on the crystal's structure and ground state.", "In our tests on oxides and fluorides of Cu or Ag that is beyond divalent, the gap in r²SCAN was typically 45 to 65% narrower than HSE06's, which may itself be too wide."], "structure": {"cell": {"a": 6.278, "b": 7.048, "c": 6.899, "alpha": 78.09, "beta": 65.05, "gamma": 86.08}, "sites": [["Rb", "2i", 0.19, 0.0598, 0.099], ["Rb", "2i", 0.2073, 0.652, 0.4683], ["Rb", "2i", 0.259, 0.5871, 0.9532], ["Cu", "2i", 0.3414, 0.1576, 0.5113], ["O", "2i", 0.1363, 0.2755, 0.7323], ["O", "2i", 0.2795, 0.3235, 0.3], ["O", "2i", 0.4351, 0.9713, 0.6954]], "relaxed_in": "r²SCAN", "starting_structure": "a guess, made by putting other elements into another crystal's structure, and relaxing or resizing it with learned potentials"}, "values": {"r²SCAN_gap_without_the_coupling_eV": 1.47, "r²SCAN_gap_with_the_coupling_eV": 1.47, "valence_top_at": "Γ", "conduction_bottom_at": "Γ", "valence_spin_splitting_meV": 0, "valence_spin_splitting_coefficient_α_eV_Å": 0, "conduction_spin_splitting_meV": 0, "conduction_spin_splitting_coefficient_α_eV_Å": 0}, "ground_state": {"method": "r²SCAN", "program": "dft", "energy_above_hull_meV_per_atom": 0, "magnetic_order": "none"}, "notes_on_the_results": {"notes": ["Without the coupling, neither edge is a threefold level that lies clear of the other bands, so no split-off energy is given."]}, "run_times": {"this_property": ["r²SCAN+SOC single point with band energies (14 atoms, 48 k-points, with a search for the band edges over many further k-points): 17 s on 16 vCPUs (Intel Xeon)."]}}